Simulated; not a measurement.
{"formula": "Y6Te5Se", "space_group": "C2/m", "property": "optical response and colour of a metal", "method": {"name": "r²SCAN+rVV10", "program": "dft", "known_error": "In our tests on 21 metals, its reflectance near 633 nm missed the measured one by 4 percentage points in the median, but by 19 to 28 in copper, TiN and AuAl₂, and in an earlier test by 38 in VN."}, "notes": ["The spectrum is that of independent particles, without local fields or spin–orbit coupling. The free electrons' damping isn't calculated, but taken as 0.1 eV. The transitions between bands are smeared by 0.1 eV, and their lifetimes, which would smooth peaks and dips, are left out.", "A reflectance is a flat surface's at normal incidence, and the colour is that of its mirror reflection in daylight. They and ε are means over polarisations. The film is free-standing and has that mean ε, and the sunlight is AM1.5G. The sphere is far smaller than the wavelength, and a value for a range is a mean over photon energy. The dip is the lowest clear local minimum from 390 to 750 nm, and its place is only rough.", "The lowest plasmon is taken as the first energy at which ε₁ rises through zero with an ε₂ under 2, or under 5 if that zero is sharp. The strongest peak of energy loss can lie far higher. Over 8 eV ε₁ often grazes zero, so the plasmon can be many eV wide, and another zero could have counted. Its energy hasn't been tested against measurement."], "structure": {"cell": {"a": 7.468, "b": 12.916, "c": 7.431, "beta": 109.28}, "sites": [["Y", "4i", 0.2786, 0, 0.737], ["Y", "8j", 0.2252, 0.3485, 0.7272], ["Te", "2a", 0, 0, 0], ["Te", "4g", 0, 0.3233, 0], ["Te", "4h", 0, 0.1641, 0.5], ["Se", "2d", 0, 0.5, 0.5]], "relaxed_in": "r²SCAN+rVV10", "starting_structure": "a calculated one from the Alexandria database"}, "values": {"unscreened_plasma_energy_of_free_electrons_eV": 1.81, "least_unscreened_plasma_energy_over_polarisations_eV": 1.63, "polarisation_of_plasmon_and_onset": "in the direction in which the crystal conducts best", "lowest_plasmon_eV": 15.85, "interband_onset_eV": null, "reflectance_percent": {"450 nm": 15, "550 nm": 29, "633 nm": 46, "650 nm": 49}, "permittivity_at_633_nm": {"ε1": -2.6, "ε2": 5.3}, "dip_in_reflectance": {"wavelength_nm": 460, "reflectance_percent": 15}, "interband_ε2": {"0.5 eV": 50, "0.75 eV": 62, "1 eV": 44, "1.25 eV": 20, "1.5 eV": 10, "2 eV": 5.1, "3 eV": 2.6, "5 eV": 8.8}, "plasmonic_quality_−ε1/ε2_at_633_nm": 0.49, "colour_CIELAB": {"L*": 62, "a*": 11, "b*": 27, "C*": 29}, "sunlight_absorbed_by_an_opaque_piece_percent": 50, "daylight_through_a_10_nm_film_percent": 65, "width_of_hyperbolic_range_eV": 0.0, "absorption_of_a_small_sphere_in_water_um2_per_um3": {"400 to 700 nm": 26, "700 to 1350 nm": 9.2}, "mean_interband_ε2_from_800_to_2500_nm": 39}, "ground_state": {"method": "r²SCAN+rVV10", "program": "dft", "energy_above_hull_meV_per_atom": 31, "magnetic_order": "none"}, "notes_on_the_results": {"notes": ["The free electrons' plasma energy is 1.81 eV (2.0 at 3° from a, 1.7 nearly perpendicular to the ab plane and 1.6 along b). The plasmon is given for light polarised in the direction in which the crystal conducts best. That polarisation's ε₁ first rises through zero at 0.23 eV, but with an ε₂ of 45 that is too damped to count as a plasmon. The lowest zero that is sharp, or has little loss, is the plasmon at 15.85 eV.", "Up to 8 eV, the mean ε₂ of the transitions between bands has local peaks of 65 at 0.7 eV and 9.1 at 5.8 eV. For light polarised in the direction in which the crystal conducts best, the ε₂ of the transitions between bands is already over 1 at 0.3 eV, the lowest energy that is looked at, so no onset is given. A clear window, in which it stays under 1 just above the plasmon, is looked for only where the plasmon lies under 5 eV.", "At 633 nm, depending on the polarisation, the reflectance runs from 43 to 50%, a contrast of 7 points.", "Between 0.5 and 5 eV, a small sphere of it in water absorbs with its most prominent peak at 2.06 eV, where its cross-section for each volume is 40 μm² per μm³ and ε is −2.3 + 4.5i for the polarisation that absorbs most. The sphere's plasmon needs ε₁ near −3.5 and a small ε₂.", "From 5.99 eV to 6.51 eV, ε₁ is negative for one polarisation and positive for another, and that is the widest of several such stretches. But to count as hyperbolic it has to be larger in size than ε₂ in both, and no such range is 0.05 eV wide. Within that stretch it comes nearest at 6.10 eV, where ε is −0.30 + 8.2i along a and 0.30 + 8.4i perpendicular to the ab plane."]}, "run_times": {"this_property": ["r²SCAN+rVV10 single point with independent-particle optics (12 atoms, 192 k-points, 204 bands, k·p interpolation between the k-points): 96 s on 16 vCPUs (AMD EPYC)."]}}